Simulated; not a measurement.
{"formula": "MoO3", "space_group": "P6_3", "property": "refractive index and optical absorption", "method": {"name": "r²SCAN by independent particles, moved to HSE06's gap, without excitons, local fields, phonons or spin–orbit coupling", "program": "dft", "known_error": "In our tests on 54 crystals with direct gaps over 1.2 eV, it missed the refractive index measured below the gap by 3% on average, while Abbe numbers were about a quarter too high, and absorption near the edge was often only half the measured."}, "notes": ["The onsets share the error of HSE06's gap. In our tests on 25 oxides of early transition metals to which it gave 2 to 4 eV, HSE06 missed the measured gap, mostly an edge of absorption, by 0.4 eV on average, and was usually too wide.", "Coordinates of k are in the reciprocal axes of the conventional cell.", "The remaining notes are on the crystal's structure and ground state.", "The gap in r²SCAN is typically 20 to 30% too narrow, by our tests."], "caution": "The crystal's structure or ground state is in some doubt; see the notes after the results.", "structure": {"cell": {"a": 4.937, "c": 4.629}, "sites": [["Mo", "2b", "1/3", "2/3", 0], ["O", "6c", 0.0007, 0.3733, 0.8224]], "relaxed_in": "r²SCAN", "starting_structure": "a calculated one from the Alexandria database"}, "values": {"refractive_index_at_long_wavelengths": 2.44, "electronic_permittivity": 5.96, "refractive_index_at_589_nm": 2.57, "refractive_index_at_589_nm_by_polarisation": {"across c": 2.65, "along c": 2.4}, "birefringence_at_long_wavelengths": 0.219, "birefringence_at_589_nm": 0.253, "abbe_number": 15, "onset_of_direct_absorption_at_1_per_μm_eV": 3.88, "onset_above_band_gap_eV": 0.31, "onset_of_direct_absorption_at_10_per_μm_eV": 3.94, "direct_absorption_at_589_nm_per_μm": 0, "efficiency_of_an_ideal_solar_cell_0.5_μm_thick_by_direct_absorption_percent": 0.1}, "measured": ["Measured on MoO3 (Pnma): electronic permittivity 5 (300 K, average over directions).", "Measured on MoO3 (Pnma): electronic permittivity 5.7.", "Measured on MoO3 (Pnma): electronic permittivity 5.31.", "Measured on MoO3 (Pnma): refractive index 2.3."], "ground_state": {"method": "r²SCAN", "program": "dft", "energy_above_hull_meV_per_atom": 52, "magnetic_order": "none"}, "notes_on_the_results": {"notes": ["Every transition is moved up by 0.94 eV, which makes the least direct gap 3.88 eV, as in HSE06. The band gap in HSE06 is 3.57 eV, and without phonons nothing is absorbed between the two.", "The transition across r²SCAN's least direct gap, at a point near k = (0, 0, 0.33), is forbidden or nearly so: its Kane energy 2|p|²/m is under 0.01 eV. The first transition at that point whose mean Kane energy is 1 eV or more lies 1.16 eV higher. But absorption is strong just above that gap, so the transition across the least direct gap doesn't describe the edge.", "The polarisations' onsets lie close together: their spread, from where one reaches 1 per μm to where all do, is 0.02 eV.", "Up to 11 eV, the mean ε₂, smoothed, has peaks of 13 at 5.1 eV and 4.9 at 9.7 eV.", "The remaining notes are on the crystal's structure and ground state.", "The crystal lies 52 meV per atom above another structure of this formula, one from the Materials Project in space group P2_1/c.", "Another structure of this formula, a measured one (COD 9014987) in space group Pnma, lies 24 meV per atom below the crystal."]}, "run_times": {"this_property": ["HSE06 single point with band energies (8 atoms, 5×5×5 k-mesh, bands at 8 k-points): 16 s on 16 vCPUs (AMD EPYC).", "r²SCAN single point with independent-particle optics, 2 runs (8 atoms, 6×6×6 k-mesh): 9 s (1 k-point for the optics, 23 empty bands) and 5.0 min (33 empty bands) on 4 vCPUs (AMD EPYC).", "Together these used 25 vCPU-minutes."]}}